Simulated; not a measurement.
{"material": "Pt₃In on InAs(001)", "family": "metallic compounds on III–V and II–VI semiconductors", "design": {"semiconductor": "InAs", "face": "(001)", "contact": "Pt3In"}, "name": "Pt₃In on InAs(001)", "semiconductor": "InAs", "semiconductor_face": "(001)", "contact": "Pt3In", "contact_structure": "relaxed from COD 9009698", "contact_space_group": "Pm-3m", "spin": "none, so any magnetic order is left out", "terminating_element": null, "segregated_element": null, "method": "Periodic cells of alternating semiconductor and contact, each with two interfaces and its own orientation of the contact, which takes the strain. The learned potential PET-MAD chose each cell's endings and arrangement. Our DFT code then relaxed all but the semiconductor's middle in r²SCAN (PAW, 480 eV). A barrier joins r²SCAN's Fermi level to the bulk's HSE06 band edges through the electrostatic potential in that middle, with spin–orbit coupling in the valence edge. It and the interface energy are means of the cell's two interfaces. The interface energy is against the bulk semiconductor and the strained contact, whose strain energy is the learned potential's, at the chemical potentials given, which are in the middle of any range that is left free, and against the pure element for any added atoms. That with no reservoir has each cell at the potentials that favour it least, of those that the two crystals allow. A relaxation has settled once its forces are under 0.12 eV/Å and the next step promises under 0.03 eV, or once they are under 0.35 eV/Å and two steps have gained under 0.03 eV.", "check_against_measurements": {"summary": "This method failed its comparison with measurements on such contacts. Against 47 published barriers of cleanly laid contacts on III–V crystals, nearly all pure metals and two on an antimony-covered face, it was 0.30 eV off (root mean square), and 0.19 eV too low on average. The difference between two contacts on one crystal was 0.22 eV off, which is worse than the 0.17 eV of predicting none, though the difference between two semiconductors under one metal did beat that. These compounds, the ordered alloys and interface energies are unchecked. So these values are this method's, and aren't known to be a real contact's.", "properties": {}}, "notes": ["with one cell, the barrier is that of the arrangement found, and another search could give a different one", "arsenic's chemical potential is against its layers as r²SCAN relaxed them, which lie much further apart than in grey arsenic", "every interface is clean and at 0 K; the search lets the outer 3 to 4 Å of each crystal mix, which for a reactive metal can take up most or all of the contact, as that may be only 11 Å thick", "the search is short and can miss the lowest arrangement, and the barriers have no image lowering or band bending", "the k-mesh is shifted to leave out the zone's centre, so states at a band's very edge aren't sampled; a negative barrier means that the Fermi level lies in the band, and its size is rough", "VASP supplied the band edges' small steps from the k-mesh to the true extrema, and the spin–orbit shift"], "caution": "Some of these results are doubtful; see the notes after them.", "electron_barrier_eV": -0.51, "hole_barrier_eV": 0.75, "hse06_band_gap_eV": 0.25, "interface_energy_J_per_m2": 0.38, "interface_energy_with_no_reservoir_J_per_m2": 0.67, "values_are": "means over the cells", "cells_without_a_result": 0, "barrier_standard_error_eV": 0.14, "barrier_standard_error_is": "from the 0.14 eV by which such a contact's cells usually scatter", "chemical_potentials_against_the_elements_eV": {"In": -0.39, "As": -0.39, "Pt": -0.45}, "cells": [{"contact_face": "(100)", "contact_strains_percent": [-3.8, -3.8], "area_angstrom2": 74.6, "formula": "As33In56Pt48", "electron_barrier_eV": -0.51, "hole_barrier_eV": 0.75, "interface_energy_J_per_m2": 0.38, "k_mesh": [4, 4, 1], "largest_force_eV_per_angstrom": 0.117, "relaxation_settled": true, "thickest_mixed_layer_angstrom": 0.7, "contact_atoms": 68, "contact_atoms_over_3.6_angstrom_from_the_semiconductors": 48, "structure_from_the_learned_potential": {"lattice_angstrom": [[8.638, 0.0, 0.0], [0.0, 8.638, 0.0], [1.738, -3.459, 42.136]], "species": ["Pt", "Pt", "Pt", "Pt", "Pt", "Pt", "Pt", "Pt", "Pt", "Pt", "As", "Pt", "Pt", "Pt", "Pt", "In", "In", "In", "In", "In", "In", "In", "In", "In", "As", "As", "As", "As", "In", "In", "In", "In", "As", "As", "As", "As", "In", "In", "In", "In", "As", "As", "As", "As", "In", "In", "In", "In", "As", "As", "As", "As", "In", "In", "In", "In", "As", "As", "As", "As", "In", "In", "In", "In", "As", "As", "As", "As", "In", "In", "In", "In", "As", "As", "As", "As", "In", "In", "In", "In", "As", "As", "As", "As", "In", "In", "In", "In", "In", "Pt", "Pt", "In", "In", "Pt", "Pt", "In", "In", "Pt", "Pt", "Pt", "Pt", "Pt", "Pt", "Pt", "Pt", "Pt", "Pt", "In", "In", "In", "In", "In", "Pt", "Pt", "Pt", "Pt", "Pt", "Pt", "Pt", "Pt", "Pt", "Pt", "Pt", "Pt", "Pt", "Pt", "Pt", "In", "In", "In", "In", "In", "Pt", "Pt", "Pt", "Pt", "Pt"], "cartesian_positions_angstrom": [[3.421, 1.728, -16.175], [5.185, 6.892, -16.174], [8.622, 8.628, -16.173], [6.051, 0.89, -16.147], [2.555, 7.729, -16.147], [7.81, 6.04, -16.134], [0.798, 2.579, -16.133], [6.877, 3.494, -16.095], [1.732, 5.125, -16.093], [4.305, 4.311, -16.082], [4.301, 8.63, -14.654], [2.498, 3.224, -14.046], [6.11, 5.395, -14.047], [7.562, 1.811, -14.0], [1.041, 6.807, -13.997], [7.154, 7.832, -13.972], [1.449, 0.79, -13.968], [8.622, 4.31, -13.902], [5.11, 2.843, -13.814], [3.5, 5.781, -13.815], [6.328, 6.034, -11.513], [2.314, 2.586, -11.51], [6.929, 1.834, -11.469], [1.713, 6.789, -11.472], [2.163, 0.304, -10.018], [6.478, 8.315, -10.018], [6.517, 3.991, -9.884], [2.11, 4.631, -9.886], [4.32, 8.632, -8.45], [8.638, -0.004, -8.43], [4.312, 4.314, -8.383], [8.632, 4.314, -8.316], [4.324, 6.49, -6.902], [4.315, 2.137, -6.902], [0.005, 6.502, -6.876], [-0.003, 2.126, -6.876], [6.478, 2.16, -5.344], [6.478, 6.478, -5.344], [2.16, 2.16, -5.344], [2.16, 6.478, -5.344], [6.478, 4.319, -3.818], [6.478, 0.0, -3.818], [2.16, 4.319, -3.818], [2.16, 0.0, -3.818], [0.0, 0.0, -2.29], [0.0, 4.319, -2.29], [4.319, 0.0, -2.29], [4.319, 4.319, -2.29], [0.0, 2.16, -0.764], [0.0, 6.478, -0.764], [4.319, 2.16, -0.764], [4.319, 6.478, -0.764], [2.16, 6.478, 0.764], [2.16, 2.16, 0.764], [6.478, 6.478, 0.764], [6.478, 2.16, 0.764], [2.16, 0.0, 2.29], [2.16, 4.319, 2.29], [6.478, 0.0, 2.29], [6.478, 4.319, 2.29], [4.319, 4.319, 3.818], [4.319, 0.0, 3.818], [0.0, 4.319, 3.818], [0.0, 0.0, 3.818], [4.319, 6.478, 5.344], [4.319, 2.16, 5.344], [0.0, 6.478, 5.344], [0.0, 2.16, 5.344], [6.466, 2.161, 6.855], [6.476, 6.506, 6.856], [2.16, 2.138, 6.857], [2.17, 6.482, 6.856], [2.193, 4.308, 8.374], [6.45, 4.334, 8.372], [6.456, 0.017, 8.431], [2.176, 8.625, 8.431], [0.002, 4.326, 9.808], [8.634, 0.008, 9.909], [4.322, 4.327, 9.931], [4.315, 8.64, 9.988], [8.301, 6.426, 11.388], [0.322, 2.224, 11.394], [4.631, 2.177, 11.533], [3.996, 6.467, 11.54], [2.471, 2.696, 12.964], [6.16, 5.936, 12.966], [1.699, 6.581, 13.026], [6.92, 2.068, 13.028], [8.635, 4.312, 15.375], [6.1, 5.273, 15.474], [2.53, 3.345, 15.476], [1.671, 0.808, 15.493], [6.958, 7.815, 15.495], [7.606, 1.753, 15.533], [1.026, 6.872, 15.534], [3.535, 5.992, 15.578], [5.094, 2.62, 15.579], [5.201, 6.93, 17.569], [3.43, 1.685, 17.568], [7.808, 6.042, 17.567], [0.822, 2.574, 17.568], [8.634, 8.625, 17.584], [1.726, 5.136, 17.6], [6.906, 3.479, 17.602], [6.002, 0.853, 17.61], [2.63, 7.763, 17.612], [4.316, 4.307, 17.619], [6.908, 7.766, 19.687], [3.458, 6.035, 19.695], [8.633, 4.307, 19.705], [5.175, 2.583, 19.694], [1.722, 0.849, 19.683], [0.855, 6.888, 19.693], [6.055, 5.176, 19.696], [2.573, 3.442, 19.693], [7.774, 1.721, 19.694], [4.319, 8.628, 19.692], [7.767, 6.038, 21.794], [4.314, 4.305, 21.786], [0.858, 2.572, 21.788], [6.042, 0.852, 21.792], [2.588, 7.766, 21.78], [8.635, 8.622, 21.78], [5.177, 6.901, 21.791], [1.723, 5.171, 21.797], [6.907, 3.438, 21.798], [3.449, 1.716, 21.781], [6.902, 7.776, 23.888], [3.443, 6.034, 23.874], [8.643, 4.308, 23.876], [5.183, 2.568, 23.887], [1.724, 0.851, 23.889], [0.852, 6.918, 23.887], [6.043, 5.171, 23.872], [2.596, 3.422, 23.887], [7.78, 1.708, 23.899], [4.306, 8.633, 23.898]]}, "structure_relaxed_in_r2scan": {"lattice_angstrom": [[8.638, 0.0, 0.0], [0.0, 8.638, 0.0], [1.739, -3.452, 42.239]], "species": ["Pt", "Pt", "Pt", "Pt", "Pt", "Pt", "Pt", "Pt", "Pt", "Pt", "As", "Pt", "Pt", "Pt", "Pt", "In", "In", "In", "In", "In", "In", "In", "In", "In", "As", "As", "As", "As", "In", "In", "In", "In", "As", "As", "As", "As", "In", "In", "In", "In", "As", "As", "As", "As", "In", "In", "In", "In", "As", "As", "As", "As", "In", "In", "In", "In", "As", "As", "As", "As", "In", "In", "In", "In", "As", "As", "As", "As", "In", "In", "In", "In", "As", "As", "As", "As", "In", "In", "In", "In", "As", "As", "As", "As", "In", "In", "In", "In", "In", "Pt", "Pt", "In", "In", "Pt", "Pt", "In", "In", "Pt", "Pt", "Pt", "Pt", "Pt", "Pt", "Pt", "Pt", "Pt", "Pt", "In", "In", "In", "In", "In", "Pt", "Pt", "Pt", "Pt", "Pt", "Pt", "Pt", "Pt", "Pt", "Pt", "Pt", "Pt", "Pt", "Pt", "Pt", "In", "In", "In", "In", "In", "Pt", "Pt", "Pt", "Pt", "Pt"], "cartesian_positions_angstrom": [[3.439, 1.73, -16.212], [5.171, 6.883, -16.208], [8.626, 8.627, -16.223], [6.067, 0.876, -16.163], [2.543, 7.738, -16.164], [7.791, 6.046, -16.16], [0.823, 2.57, -16.16], [6.901, 3.482, -16.134], [1.712, 5.134, -16.136], [4.306, 4.305, -16.151], [4.304, 8.627, -14.647], [2.526, 3.214, -14.038], [6.091, 5.4, -14.035], [7.591, 1.815, -13.967], [1.025, 6.802, -13.962], [7.142, 7.839, -14.028], [1.47, 0.778, -14.023], [8.628, 4.308, -13.971], [5.139, 2.85, -13.922], [3.476, 5.763, -13.929], [6.329, 6.006, -11.527], [2.298, 2.614, -11.526], [7.005, 1.82, -11.458], [1.617, 6.803, -11.456], [2.154, 0.316, -9.995], [6.48, 8.307, -9.997], [6.509, 3.982, -9.86], [2.126, 4.641, -9.861], [4.318, 8.633, -8.461], [8.636, -0.005, -8.432], [4.317, 4.314, -8.376], [8.636, 4.313, -8.325], [4.321, 6.495, -6.879], [4.317, 2.135, -6.879], [0.001, 6.501, -6.857], [-0.001, 2.128, -6.856], [6.478, 2.16, -5.344], [6.478, 6.478, -5.344], [2.16, 2.16, -5.344], [2.16, 6.478, -5.344], [6.478, 4.319, -3.818], [6.478, 0.0, -3.818], [2.16, 4.319, -3.818], [2.16, 0.0, -3.818], [0.0, 0.0, -2.29], [0.0, 4.319, -2.29], [4.319, 0.0, -2.29], [4.319, 4.319, -2.29], [0.0, 2.16, -0.764], [0.0, 6.478, -0.764], [4.319, 2.16, -0.764], [4.319, 6.478, -0.764], [2.16, 6.478, 0.764], [2.16, 2.16, 0.764], [6.478, 6.478, 0.764], [6.478, 2.16, 0.764], [2.16, 0.0, 2.29], [2.16, 4.319, 2.29], [6.478, 0.0, 2.29], [6.478, 4.319, 2.29], [4.319, 4.319, 3.818], [4.319, 0.0, 3.818], [0.0, 4.319, 3.818], [0.0, 0.0, 3.818], [4.319, 6.478, 5.344], [4.319, 2.16, 5.344], [0.0, 6.478, 5.344], [0.0, 2.16, 5.344], [6.466, 2.152, 6.866], [6.479, 6.492, 6.866], [2.159, 2.149, 6.867], [2.172, 6.489, 6.866], [2.191, 4.319, 8.359], [6.447, 4.323, 8.359], [6.452, 0.004, 8.401], [2.184, 8.637, 8.402], [-0.0, 4.323, 9.814], [8.636, 0.004, 9.888], [4.319, 4.324, 9.939], [4.318, 8.64, 9.989], [8.308, 6.444, 11.349], [0.325, 2.202, 11.349], [4.639, 2.17, 11.503], [4.0, 6.473, 11.509], [2.474, 2.731, 12.938], [6.164, 5.899, 12.943], [1.691, 6.598, 13.021], [6.942, 2.045, 13.021], [8.637, 4.312, 15.41], [6.09, 5.264, 15.433], [2.544, 3.357, 15.429], [1.669, 0.822, 15.519], [6.966, 7.801, 15.52], [7.628, 1.736, 15.501], [1.007, 6.888, 15.502], [3.525, 5.996, 15.58], [5.108, 2.624, 15.58], [5.186, 6.918, 17.582], [3.448, 1.702, 17.579], [7.805, 6.036, 17.593], [0.83, 2.583, 17.592], [8.638, 8.628, 17.621], [1.731, 5.146, 17.613], [6.903, 3.473, 17.618], [6.018, 0.841, 17.617], [2.619, 7.78, 17.619], [4.316, 4.309, 17.647], [6.904, 7.764, 19.719], [3.455, 6.044, 19.721], [8.634, 4.308, 19.732], [5.183, 2.579, 19.723], [1.731, 0.854, 19.711], [0.85, 6.888, 19.72], [6.056, 5.174, 19.716], [2.577, 3.45, 19.716], [7.785, 1.721, 19.719], [4.32, 8.634, 19.704], [7.764, 6.039, 21.846], [4.322, 4.307, 21.823], [0.868, 2.583, 21.834], [6.046, 0.854, 21.832], [2.587, 7.766, 21.816], [8.635, 8.629, 21.816], [5.176, 6.906, 21.828], [1.726, 5.177, 21.841], [6.914, 3.44, 21.842], [3.456, 1.716, 21.817], [6.907, 7.778, 23.934], [3.446, 6.041, 23.917], [8.644, 4.309, 23.925], [5.182, 2.569, 23.933], [1.727, 0.855, 23.94], [0.852, 6.925, 23.955], [6.041, 5.174, 23.941], [2.604, 3.426, 23.952], [7.783, 1.712, 23.962], [4.305, 8.634, 23.957]]}}], "notes_on_the_results": {"notes": ["at electron barriers under 0.11 eV the Fermi level is inside r²SCAN's own conduction band, whose electrons may hold the barrier up", "the search could add or remove atoms at the chemical potentials given, as if from a reservoir, and the interface energy includes what that gained; had the two crystals been their only source, with pure elements left over, the same cells would give 0.67 J/m², or less if those elements reacted in turn"]}, "run_times": ["structure search with the learned potential PET-MAD (137 atoms): 930 s on 16 vCPUs (AMD EPYC).", "r²SCAN relaxation in our DFT code (137 atoms): 370 s on 16 vCPUs (Intel Xeon).", "r²SCAN single point in our DFT code (137 atoms): 1,506 s on 60 vCPUs (Intel Xeon)."]}